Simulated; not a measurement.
{"reaction": "[Ru(H₂O)₆]³⁺ + C₂H₂N₃⁻ ⇌ [Ru(C₂H₃N₃)(OH)(H₂O)₄]²⁺ + H₂O", "what": "Binding of C₂H₂N₃⁻, to give Ru(III) with 1 × 1,2,3-triazole, at a net charge of +2", "ligand": {"name": "1,2,3-triazole", "as_a_neutral_molecule": "C₂H₃N₃", "SMILES_without_its_movable_protons,_and_with_its_donors_numbered": "c1c[n-:1][n:2][n:3]1"}, "about": "An equilibrium in water at 25 °C and infinite dilution, of the sort that decides what wet etches, cleans and polishes dissolve and keep in solution. A complex here has one central atom, and is given in its lowest form found, with whatever number of bound waters that has. Ions and ligands are crossed to fill series, so many of these species would really precipitate, polymerise or react further, or form too slowly to be seen, and none of that is considered.", "series": ["Binding of C₂H₂N₃⁻, to give M(III) with 1 × 1,2,3-triazole, at a net charge of +2", "Binding of L, with a charge of −1, to give Ru(III) with 1 × L, at a net charge of +2", "Binding of C₂H₂N₃⁻, to give Ru(III) with n × 1,2,3-triazole, at a net charge of +3 − n"], "method": {"solvent": "There are two models of the water, both inside a continuum. The fuller one gives each solute 12 explicit outer waters, beyond any that are bound to its centre. The other has no outer waters. The continuum has no hydrogen bonds, and hydrates small or highly charged ions too weakly, so without outer waters a reaction that neutralises charge is often too favourable by many powers of ten.", "structures": "The learned potential OrbMol-v2, with a cheap continuum and corrections from DFT, searched the number of bound waters, the donors, the protons' places, the shape and the conformation. The lowest forms were then relaxed in B3LYP-D4 by PySCF, in C-PCM water with SMD's radii, with def2-SVP on H to F, def2-TZVP on heavier atoms (less the main groups' f functions), and diffuse functions on N, chalcogens and halogens. They were ranked by their free energy in ωB97M-V, the main method, less 8 kJ/mol for each bound water, which is our estimate of its gain from outer waters. The lowest was given outer waters, as were any close second and any likely form with one or two more bound waters, which may last only among outer ones. The lowest of those was then taken, by that method and the potential's vibrations, or by DFT's own where those were in doubt. It's used in every method. The model with no outer waters uses the form from which that cluster was begun, which needn't be its own lowest. Except under its clusters, a species is described below as it is with no outer waters.", "outer_waters": "The learned potential searched about 250 arrangements of the outer waters on that form, and B3LYP-D4 relaxed the whole of the likeliest cluster in which the solute keeps its protons and ligands. Its vibrations are from one-sided differences of DFT's forces, less the potential's estimate of their anharmonic error. A solute X has the chemical potential of X(H₂O)₁₂, less that of (H₂O)₁₂ at a twelfth of the liquid's concentration. One minimum so stands for the liquid's many arrangements. Bound waters may come off as it relaxes, which leaves more than 12 outer ones, and those further ones are subtracted at water's own chemical potential. The solute's conformation isn't searched again among the waters, so it may keep an inner hydrogen bond that they would really open. A free ligand, or an ion with only water's ligands, usually has the mean of two or three independent searches. Any CCSD(T) value with outer waters is ωB97M-V's, plus what CCSD(T) changes in the reaction without them, in which each proton is for this counted as H₃O⁺ less H₂O. There is none if a species has another form among the waters.", "free_energies": "All methods share the terms for nuclear motion: a rigid rotor with B3LYP-D4's unscaled harmonic vibrations, from differences of its forces, with Grimme's free-rotor entropy for modes under about 100 cm⁻¹. Small imaginary wavenumbers, which waters' nearly free turns often give, count as real. The terms include the spin's multiplicity and the symmetry number, which for a complex and its clusters is that of its donors on the nearest ideal polyhedron, halved if it's chiral and its ligand isn't. A linear complex has the whole molecule's, if that is larger. Other forms, conformers and orbital degeneracy aren't counted. Solutes are at 1 mol/L, and water is the pure liquid.", "energies": "Final energies are single points by PySCF, in the def2-TZVPD basis with density fitting, in SMD's continuum of water at 25 °C, with SMD18's radii for Br and I and at least 2 Å for each metal. Elements past Kr have def2's scalar-relativistic core potentials, and there is no other relativity, no spin–orbit coupling and no counterpoise correction. The second continuum is C-PCM, with 1.2 times the van der Waals radii (1.32 Å for H, and at least 2.4 Å for metals) and no surface tensions. The values in a vacuum are on the same structures. There most ions with two or more negative charges don't bind their last electrons, which only the basis holds in. Open shells are unrestricted. Several fillings of the centre's open shell were tried where its levels lie close.", "water": "With outer waters, a water molecule's chemical potential is the step from (H₂O)₁₂ to (H₂O)₁₃, by the means of about 16 searches of each. Without them, it's that of one molecule in the continuum, at 55.34 mol/L.", "properties": "Charges, spins and Wiberg's bond orders are of ωB97M-V's orbitals in SMD, in intrinsic atomic orbitals that are built on the free atoms' Hartree–Fock orbitals. The frontier levels are that calculation's too, where the lowest empty one is often a diffuse state, and the dipole is about the centre of mass.", "tests": "Of 464 species that were searched again with twice the starts, 13 came out over 14 kJ/mol lower with outer waters, which is 2.5 powers of ten in a constant, and 13 as much higher. The largest fall was 25 kJ/mol. Of 925 searches of outer waters on ions that had several, 1 ended over 25 kJ/mol above their middle one, or the lower of two. Such a stray is left out, but wouldn't be noticed in a complex with a ligand, which nearly always has only one. In 189 reactions with no outer waters, ωB97M-V/def2-QZVPPD was 2.9 kJ/mol from the main method on average (4.2% of their free energies' mean size). In 189 reactions with no outer waters, ωB97M-V by Psi4 was 0.9 kJ/mol from the main method on average (1.3% of their free energies' mean size).", "runs": "The runs below include those on rival forms, whose warnings needn't apply to the forms that are used."}, "results": [{"model": "with 12 outer waters", "equation": "[Ru(H₂O)₆]³⁺ + C₂H₂N₃⁻ ⇌ [Ru(C₂H₃N₃)(OH)(H₂O)₄]²⁺ + H₂O", "known_error": "Against 553 binding constants that were measured, or follow from measured constants, ωB97M-V's values with 12 outer waters were 2.5 powers of ten off on average (50% of their mean size), with a mean error of +1.8. The other methods' average misses were: PBE0-D3(BJ) 3.3, r²SCAN-D4 2.9, CCSD(T) 2.5 (on 131). Between like-charged cases that differ only in the ion or the ligand, the 2741 changes were off by 67% of their measured mean size, and 92% of the 1754 of a power of ten or more had the right sign. Within one oxidation state, the 2708 changes were off by 67% of their measured mean size, and 92% of the 1736 of a power of ten or more had the right sign. The check of ωB97M-V, whose marks were 2 powers of ten, 50% and 85%, was missed. For the 270 with a ligand that we class, like this one, as binding by one donor, the mean error was +0.3, with a standard deviation of 1.9. For the 51 with this case's charges, the mean error was +0.3, with a standard deviation of 2.1. Too few have this ion or this ligand to give an error for those.", "scatter": "Independent searches of one solute's outer waters scatter by about 6 kJ/mol, which here is a standard deviation of about 1.3 in the value.", "log₁₀ K of binding": {"ωB97M-V": 15.9, "PBE0-D3(BJ)": 16.2, "r²SCAN-D4": 17.3}, "agreement": "The 3 methods agree in sign, and span 1.4, or 9% of ωB97M-V's value. They share the structures and the model of the water, whose errors aren't in that spread."}, {"model": "with no outer waters", "equation": "[Ru(H₂O)₆]³⁺ + C₂H₂N₃⁻ ⇌ [Ru(C₂H₃N₃)(OH)(H₂O)₄]²⁺ + H₂O", "known_error": "Against 553 binding constants that were measured, or follow from measured constants, ωB97M-V's values with no outer waters were 9.3 powers of ten off on average (185% of their mean size), with a mean error of +9.3. The other methods' average misses were: PBE0-D3(BJ) 10.0, r²SCAN-D4 10.1, LC-ωPBE-D3(BJ) 10.4, CCSD(T) 9.1 (on 188). Between like-charged cases that differ only in the ion or the ligand, the 2741 changes were off by 121% of their measured mean size, and 93% of the 1754 of a power of ten or more had the right sign. Within one oxidation state, the 2708 changes were off by 120% of their measured mean size, and 93% of the 1736 of a power of ten or more had the right sign. The check of ωB97M-V, whose marks were 2 powers of ten, 50% and 85%, was missed. For the 270 with a ligand that we class, like this one, as binding by one donor, the mean error was +6.9, with a standard deviation of 5.1. For the 51 with this case's charges, the mean error was +10.5, with a standard deviation of 5.4. Too few have this ion or this ligand to give an error for those.", "log₁₀ K of binding": {"ωB97M-V": 27.7, "PBE0-D3(BJ)": 30.6, "r²SCAN-D4": 32.1, "LC-ωPBE-D3(BJ)": 29.7}, "agreement": "The 4 methods agree in sign, and span 4.4, or 16% of ωB97M-V's value. They share the structures and the model of the water, whose errors aren't in that spread.", "in_another_continuum": {"ωB97M-V in C-PCM": 37.9}}], "free_energy's_parts_kJ_per_mol": {"ωB97M-V energy in a vacuum": -1538.2, "ωB97M-V SMD solvation": 1371.1, "B3LYP-D4 nuclear motion, with spin and symmetry": 8.9, "total with no outer waters": -158.1, "ωB97M-V change to the model with outer waters": 67.2, "total with 12 outer waters": -91.0}, "species": [{"species": "[Ru(H₂O)₆]³⁺", "spin": "doublet", "spins_tried": ["doublet"], "ωB97M-V_⟨S²⟩": 0.752, "coordination_number": 6, "shape": "octahedral", "bonds_to_the_centre": [{"donor": "H₂O", "B3LYP-D4_lengths_Å": [2.025, 2.026, 2.033, 2.034, 2.084, 2.084], "ωB97M-V_bond_orders": [0.41, 0.41, 0.41, 0.41, 0.35, 0.35]}], "ωB97M-V_charges_e": {"Ru": 1.47, "H₂O, on average": 0.26}, "ωB97M-V_spin_on_the_centre": 0.92, "most_positive_proton": {"on": "O", "ωB97M-V_charge_e": 0.459, "B3LYP-D4_bond_length_Å": 0.975}, "ωB97M-V_levels_eV": {"highest filled": -10.667, "lowest empty": -1.834}, "ωB97M-V_dipole_D": 0.03, "ωB97M-V_SMD_solvation_energy_kJ_per_mol": -1990.6, "B3LYP-D4_zero_point_energy_kJ_per_mol": 409.2, "symmetry_number": 24, "searched": {"relaxations by the learned potential": 396, "constitutions ranked by DFT": 6, "forms that DFT began to relax": 10}, "its_clusters_with_outer_waters": [{"hydrogen_bonds_given_to_the_outer_waters": 12, "hydrogen_bonds_taken_from_them": 2, "ωB97M-V_charge_on_them_e": 0.99, "B3LYP-D4_bonds_to_the_centre_Å": {"H₂O": [2.018, 2.02, 2.039, 2.05, 2.105, 2.11]}, "ωB97M-V_chemical_potential_less_that_with_no_outer_waters_kJ_per_mol": -108.7}, {"hydrogen_bonds_given_to_the_outer_waters": 12, "hydrogen_bonds_taken_from_them": 2, "ωB97M-V_charge_on_them_e": 0.98, "B3LYP-D4_bonds_to_the_centre_Å": {"H₂O": [2.026, 2.027, 2.041, 2.057, 2.096, 2.103]}, "ωB97M-V_chemical_potential_less_that_with_no_outer_waters_kJ_per_mol": -104.3}, {"hydrogen_bonds_given_to_the_outer_waters": 12, "hydrogen_bonds_taken_from_them": 2, "ωB97M-V_charge_on_them_e": 1.02, "B3LYP-D4_bonds_to_the_centre_Å": {"H₂O": [2.021, 2.027, 2.031, 2.058, 2.094, 2.121]}, "ωB97M-V_chemical_potential_less_that_with_no_outer_waters_kJ_per_mol": -104.6}]}, {"species": "C₂H₂N₃⁻", "spin": "singlet", "ωB97M-V_most_negative_donor's_charge_e": -0.39, "ωB97M-V_levels_eV": {"highest filled": -8.649, "lowest empty": 1.586}, "ωB97M-V_dipole_D": 5.22, "ωB97M-V_SMD_solvation_energy_kJ_per_mol": -267.9, "B3LYP-D4_zero_point_energy_kJ_per_mol": 119.5, "symmetry_number": 2, "searched": {"relaxations by the learned potential": 132, "constitutions ranked by DFT": 1, "forms that DFT began to relax": 2}, "its_clusters_with_outer_waters": [{"hydrogen_bonds_given_to_the_outer_waters": 0, "hydrogen_bonds_taken_from_them": 5, "ωB97M-V_charge_on_them_e": -0.35, "ωB97M-V_chemical_potential_less_that_with_no_outer_waters_kJ_per_mol": -11.2}, {"hydrogen_bonds_given_to_the_outer_waters": 0, "hydrogen_bonds_taken_from_them": 5, "ωB97M-V_charge_on_them_e": -0.39, "ωB97M-V_chemical_potential_less_that_with_no_outer_waters_kJ_per_mol": -6.7}, {"hydrogen_bonds_given_to_the_outer_waters": 0, "hydrogen_bonds_taken_from_them": 4, "ωB97M-V_charge_on_them_e": -0.36, "ωB97M-V_chemical_potential_less_that_with_no_outer_waters_kJ_per_mol": -7.9}]}, {"species": "[Ru(C₂H₃N₃)(OH)(H₂O)₄]²⁺", "spin": "doublet", "spins_tried": ["doublet"], "ωB97M-V_⟨S²⟩": 0.753, "coordination_number": 6, "shape": "octahedral", "opposite_each_other": ["H₂O and H₂O", "H₂O and OH", "H₂O and ring N (like atom 1) of C₂H₃N₃"], "bonds_to_the_centre": [{"donor": "ring N (like atom 1) of C₂H₃N₃", "B3LYP-D4_lengths_Å": [2.022], "ωB97M-V_bond_orders": [0.47]}, {"donor": "OH", "B3LYP-D4_lengths_Å": [1.912], "ωB97M-V_bond_orders": [0.8]}, {"donor": "H₂O", "B3LYP-D4_lengths_Å": [2.062, 2.069, 2.127, 2.143], "ωB97M-V_bond_orders": [0.36, 0.35, 0.27, 0.26]}], "ωB97M-V_charges_e": {"Ru": 1.31, "C₂H₃N₃": 0.31, "H₂O, on average": 0.21, "OH": -0.44}, "ωB97M-V_spin_on_the_centre": 0.85, "the_ligands'_movable_protons_are_on": {"ring N (like atom 1)": 1}, "most_positive_proton": {"on": "O", "ωB97M-V_charge_e": 0.451, "B3LYP-D4_bond_length_Å": 0.974}, "ωB97M-V_levels_eV": {"highest filled": -9.598, "lowest empty": -0.834}, "ωB97M-V_dipole_D": 4.95, "ωB97M-V_SMD_solvation_energy_kJ_per_mol": -856.6, "B3LYP-D4_zero_point_energy_kJ_per_mol": 468.9, "symmetry_number": 1, "searched": {"relaxations by the learned potential": 704, "constitutions ranked by DFT": 50, "forms that DFT began to relax": 24}, "B3LYP-D4_harmonic_wavenumbers_cm⁻¹": "31 77 95 107 140 146 165 172 183 187 202 214 246 255 274 286 303 346 368 393 427 434 469 559 566 597 626 646 704 724 733 744 781 810 835 911 966 976 1005 1092 1114 1201 1239 1335 1414 1482 1563 1588 1594 1601 1625 3288 3303 3562 3672 3706 3722 3727 3730 3761 3778 3794 3803", "B3LYP-D4_atoms_Å": "Ru 0.000 0.000 0.000; C -0.242 0.411 4.162; C 0.300 -0.201 3.050; N -0.279 0.386 1.965; N -1.132 1.310 2.336; N -1.106 1.318 3.657; H -0.084 0.276 5.228; H 1.038 -0.993 2.960; O -2.004 0.390 -0.292; O 0.326 -0.396 -2.080; O 1.962 -0.589 0.292; O -0.515 -2.043 0.294; O 0.505 1.806 -0.370; H -2.396 0.993 0.369; H 2.491 -0.634 -0.525; H -0.733 -2.559 -0.500; H -0.347 -0.958 -2.501; H 0.381 2.392 0.396; H -1.703 1.972 4.168; H 2.489 -0.081 0.934; H -1.202 -2.245 0.952; H -2.241 0.739 -1.169; H 0.364 0.413 -2.619", "its_clusters_with_outer_waters": [{"hydrogen_bonds_given_to_the_outer_waters": 9, "hydrogen_bonds_taken_from_them": 4, "ωB97M-V_charge_on_them_e": 0.55, "B3LYP-D4_bonds_to_the_centre_Å": {"ring N (like atom 1) of C₂H₃N₃": [2.034], "OH": [1.965], "H₂O": [2.042, 2.05, 2.117, 2.151]}, "ωB97M-V_chemical_potential_less_that_with_no_outer_waters_kJ_per_mol": -56.4}], "the_first_cluster's_B3LYP-D4_atoms_Å": "Ru 0.000 0.000 0.000; C -0.641 0.201 4.135; C -0.266 -0.492 3.000; N -0.470 0.345 1.948; N -0.937 1.499 2.369; N -1.040 1.408 3.683; H -0.651 -0.066 5.188; H 0.123 -1.497 2.875; O -1.966 0.072 -0.575; O 0.570 -0.364 -2.041; O 1.925 -0.288 0.618; O -0.214 -2.087 0.281; O 0.230 1.926 -0.316; H -2.545 0.709 -0.077; H 2.561 -0.508 -0.111; H 0.536 -2.604 -0.130; H -0.035 -1.049 -2.461; H -0.193 2.449 0.385; H -1.416 2.222 4.230; H 2.330 0.412 1.220; H -1.048 -2.470 -0.114; H -2.137 0.229 -1.547; H 0.433 0.462 -2.566; O -1.203 -1.988 -3.153; H -1.776 -1.221 -3.358; H -1.654 -2.439 -2.403; O 3.126 -1.158 -1.604; H 3.898 -0.875 -2.117; H 2.326 -0.816 -2.064; O 2.897 1.650 2.073; H 2.959 2.285 1.315; H 3.807 1.516 2.378; O -4.032 -0.591 2.297; H -3.852 0.286 1.896; H -3.181 -0.869 2.671; O -0.132 2.110 -2.947; H -0.022 2.290 -1.976; H 0.403 2.762 -3.423; O -2.356 -3.140 -0.901; H -3.217 -2.778 -0.551; H -2.425 -4.105 -0.842; O 1.848 -3.458 -0.742; H 1.593 -4.025 -1.486; H 2.433 -2.771 -1.131; O -3.357 1.773 0.946; H -3.868 2.525 0.611; H -2.586 2.140 1.423; O -4.636 -2.142 0.104; H -5.074 -1.542 -0.519; H -4.424 -1.583 0.894; O 2.708 3.017 -0.263; H 1.795 2.636 -0.360; H 2.584 3.978 -0.268; O -2.370 0.569 -3.169; H -1.664 1.248 -3.278; H -3.206 0.998 -3.407; O -2.035 3.519 5.134; H -2.978 3.685 4.968; H -1.599 4.366 4.944"}], "run_times": ["a search by a learned potential (OrbMol-v2, with a cheap continuum), with single points by B3LYP-D4 in C-PCM water in PySCF, 6 runs (3 to 26 atoms): 18 to 707 s each on 8 vCPUs (AMD EPYC).", "relaxation of the likeliest forms by B3LYP-D4 in C-PCM water, in PySCF, 6 runs (19 to 23 atoms): 448 to 1,408 s each on 8 vCPUs (AMD EPYC, Intel Xeon).", "a search by a learned potential (OrbMol-v2, with a cheap continuum), with single points and forces by B3LYP-D4 in C-PCM water in PySCF, 3 runs (19 to 26 atoms): 160 to 1,185 s each on 8 vCPUs (AMD EPYC, Intel Xeon).", "relaxation of the likeliest forms by B3LYP-D4 in C-PCM water, in PySCF, 2 runs (3 to 7 atoms): 17 to 43 s each on 4 vCPUs (AMD EPYC).", "vibrations by B3LYP-D4 in C-PCM water, in PySCF, 2 runs (3 to 7 atoms): 5 to 39 s each on 4 vCPUs (AMD EPYC, Intel Xeon).", "def2-TZVPD single points in PySCF, in four functionals in SMD water, and in ωB97M-V also in C-PCM and a vacuum, 10 runs (3 to 23 atoms): 11 to 1,127 s each on 4 vCPUs (AMD EPYC, Intel Xeon).", "vibrations by B3LYP-D4 in C-PCM water, in PySCF, 2 runs (19 to 23 atoms): 388 to 620 s each on 16 vCPUs (AMD EPYC).", "a search of outer waters by a learned potential (OrbMol-v2, with a cheap continuum), 7 runs (43 to 59 atoms): 465 to 1,204 s each on 32 vCPUs (AMD EPYC, Intel Xeon).", "relaxation with outer waters by B3LYP-D4 in C-PCM water, in PySCF, 6 runs (43 to 55 atoms): 461 to 1,447 s each on 16 vCPUs (AMD EPYC, Intel Xeon).", "vibrations with outer waters by B3LYP-D4 in C-PCM water, in PySCF, 16 runs (43 to 59 atoms): 1,232 to 2,147 s each on 32 vCPUs (AMD EPYC).", "def2-TZVPD single points in PySCF, in three functionals in SMD water, 6 runs (43 to 55 atoms): 519 to 2,246 s each on 16 vCPUs (AMD EPYC, Intel Xeon).", "relaxation with outer waters by B3LYP-D4 in C-PCM water, in PySCF (59 atoms): 1,765 s on 32 vCPUs (AMD EPYC).", "def2-TZVPD single points in PySCF, in three functionals in SMD water (59 atoms): 909 s on 32 vCPUs (AMD EPYC)."]}